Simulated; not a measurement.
{"series": "Ni between the atoms in GaN, at each charge, as a scatterer of heat", "what_changes": "the charge", "about": "These values are gathered from the members' own records, and the series may have further members that aren't given here. A pair of members is compared in the methods that have both. The methods disagree on it if two put it in opposite orders, each by more than any stated margin, and it's otherwise too close to tell if one is within that margin. Signs are counted likewise. A percentage is null where the mean size is within the margin. Agreement between methods doesn't show that they're right.", "quantities": [{"quantity": "the thermal resistivity that 1e20 defects per cm³ add at 300 K, in m K/kW", "methods_and_checks": ["Each value is from VASP's force constants in that method, our T-matrix for one defect, and phono3py's Boltzmann equation, with our own sum over the three lowest branches. HSE06 and PBEsol take part of their force constants from r²SCAN, so the three aren't independent. Scattering by free carriers is left out, and for dopants that give them the measured added resistivity is typically four times r²SCAN's. For other impurities r²SCAN's is typically off by a factor of 1.6, either way. Both missed our pass mark of 1.5. Defects nearly always lower the conductivity, so the tally of signs says little here."], "members": [{"member": "a charge of +2", "r²SCAN": 4.45, "HSE06": 4.13, "PBEsol": 5.26}, {"member": "a charge of 0", "note": "It's rough in PBEsol, for a reason that its own record gives.", "PBEsol": 11.3}]}, {"quantity": "the fall in the conductivity, as a mean over directions, at 300 K with 1e20 defects per cm³, in per cent", "methods_and_checks": ["Each value is from VASP's force constants in that method, our T-matrix for one defect, and phono3py's Boltzmann equation, with our own sum over the three lowest branches. HSE06 and PBEsol take part of their force constants from r²SCAN, so the three aren't independent. Scattering by free carriers is left out, and for dopants that give them the measured added resistivity is typically four times r²SCAN's. For other impurities r²SCAN's is typically off by a factor of 1.6, either way. Both missed our pass mark of 1.5. Defects nearly always lower the conductivity, so the tally of signs says little here."], "members": [{"member": "a charge of +2", "r²SCAN": 51.3, "HSE06": 49.2, "PBEsol": 53.7}, {"member": "a charge of 0", "note": "It's rough in PBEsol, for a reason that its own record gives.", "PBEsol": 71.3}]}]}